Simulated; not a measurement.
{"material": "amorphous In₈₈Mg₁₂ oxide", "family": "amorphous oxide semiconductors", "design": {"base": "In", "second": "Mg", "second_percent": 12, "third": null, "third_percent": 0, "fourth": null, "fourth_percent": 0}, "nominal_atomic_percent": {"In": 36.07, "Mg": 4.92, "O": 59.02}, "method": "One cell of this glass, which learned potentials quenched from the melt and DFT then relaxed. One cell's values scatter about the glass's. Springs kept the hot anions from pairing. So fast a quench leaves more disorder than a real glass has, and the composition may really crystallise or unmix. VASP then calculated the cells in r²SCAN+rVV10 at one k-point, without spin. A cell counts as relaxed if no force is over 0.15 eV/Å. A learned potential proposes how the ions follow a strain or a field, and directions in which it slides are pinned. That can leave one cell's modulus a fifth too high. The moduli are Voigt's averages, an upper bound. Neighbours are counted within 1.32 times the cation's usual distance to its three nearest anions, and their means are over the cations. The mean bond length averages each kind of bond's median. The formation energy is from the elements' crystals and molecules, whose runs had their own cutoff and k-meshes, with no correction. The electrons' responses are plain r²SCAN's. The spectrum is of independent electrons on a finer mesh, with the empty bands raised by HSE06's shift. Tauc's line is fitted where α is 30,000 to 200,000 per cm, and no gap is given where it ends well below the cells' lowest transitions. The index is at 633 nm, from ε∞ in a finite field, with that spectrum's dispersion.", "check_against_measurements": {"summary": "Against measurements on dense films and bulk glasses of oxides and oxynitrides, this method's mean error, and its root-mean-square error in a change, were: density 1% low and 5% (45 cases); Young's modulus 18% low and 21% (29 cases); index 1% high and 3% (34 cases); dielectric constant κ 3% low and 37% (76 cases); Tauc gap 13% low and 23% (31 cases, and 1 with no value). Over amorphous materials of all sorts, they were 1% high and 2% for 50 bond lengths, and 1% high and 13% for 53 coordination numbers. No formation energy or thermal conductivity was compared.", "properties": {"density": {"bar": "met", "least_change_taken_as_resolved": "12%"}, "Young's modulus": {"bar": "missed, with an error in a change of 21% (23% among films), against a bar of 11% and 64% for predicting no change", "least_change_taken_as_resolved": "26%"}, "refractive index": {"bar": "missed, with an error in a change of 4.1% among films, against a bar of 3.5% and 19% for predicting no change", "least_change_taken_as_resolved": "7%"}, "dielectric constant κ": {"bar": "missed, with an error in a change of 37% (45% among films), against a bar of 15% and 90% for predicting no change", "least_change_taken_as_resolved": "57%"}, "mean bond length": {"bar": "missed, with an error in a change of 2.7% among films, against a bar of 2% and 22% for predicting no change", "least_change_taken_as_resolved": "4%"}, "mean coordination number": {"bar": "missed, with an error in a change of 13% (15% among films), against a bar of 10% and 69% for predicting no change", "least_change_taken_as_resolved": "17%"}}}, "atoms_in_the_cell": {"In": 36, "Mg": 5, "O": 59}, "density_g_per_cm3": 6.676, "youngs_modulus_gpa": 120.236, "mean_coordination": 5.634, "mean_bond_length_angstrom": 2.144, "formation_energy_ev_per_atom": -1.902, "bulk_modulus_gpa": 110.391, "shear_modulus_gpa": 45.597, "failures": [], "structure_from_the_learned_potential": {"cubic_cell_side_angstrom": 10.914, "positions_angstrom": {"In": [[5.743, 3.365, 2.39], [10.164, 7.733, 2.401], [0.755, 9.45, 7.713], [8.868, 0.707, 6.882], [7.513, 2.475, 10.699], [0.856, 7.463, 10.276], [6.494, 8.896, 6.238], [0.549, 4.599, 1.577], [1.656, 7.215, 5.268], [0.256, 5.701, 7.623], [6.04, 10.707, 8.926], [8.461, 3.614, 7.606], [9.486, 8.459, 5.377], [7.988, 5.553, 2.604], [2.931, 4.614, 4.057], [2.638, 4.559, 9.494], [8.622, 7.967, 8.846], [3.677, 8.051, 8.681], [0.47, 0.659, 4.958], [2.002, 9.293, 2.629], [3.99, 6.237, 1.009], [6.077, 5.575, 9.284], [8.332, 2.752, 4.362], [2.211, 0.16, 10.496], [8.173, 10.54, 2.715], [5.569, 2.859, 7.048], [4.859, 0.307, 1.356], [4.916, 5.79, 6.067], [10.368, 1.811, 1.629], [5.641, 0.719, 4.517], [3.392, 10.378, 6.16], [0.048, 4.104, 4.812], [0.244, 2.354, 9.571], [5.17, 7.953, 3.494], [6.694, 8.265, 0.572], [2.465, 2.716, 6.751]], "Mg": [[8.996, 5.235, 10.626], [9.391, 10.25, 10.764], [2.522, 1.548, 3.026], [4.43, 2.345, 9.947], [7.853, 5.932, 5.626]], "O": [[9.737, 5.981, 1.388], [0.145, 0.579, 10.741], [4.476, 1.709, 3.09], [4.988, 9.669, 4.816], [1.505, 5.182, 5.979], [1.74, 0.647, 6.987], [4.881, 9.492, 7.648], [4.559, 4.657, 10.409], [10.33, 10.243, 6.276], [6.229, 1.905, 8.93], [3.855, 3.285, 8.186], [9.0, 6.821, 4.056], [6.287, 6.815, 2.064], [1.298, 2.682, 2.029], [1.768, 2.676, 4.748], [7.464, 10.3, 7.435], [2.758, 0.049, 1.592], [2.358, 2.285, 10.134], [1.027, 3.746, 8.198], [5.594, 2.133, 0.663], [7.571, 6.746, 10.194], [6.649, 4.762, 7.092], [2.059, 9.236, 9.439], [7.934, 9.739, 4.691], [1.919, 5.676, 0.348], [8.55, 0.96, 0.81], [8.115, 7.578, 6.89], [10.16, 6.308, 9.36], [9.511, 4.864, 6.323], [1.102, 5.441, 3.421], [7.395, 4.069, 1.258], [6.247, 7.102, 5.109], [10.181, 0.39, 3.175], [9.349, 1.927, 8.529], [8.781, 8.987, 1.437], [4.815, 7.585, 10.495], [4.135, 4.664, 2.403], [10.214, 3.532, 0.127], [9.746, 3.641, 3.135], [0.734, 8.504, 1.134], [4.358, 0.174, 10.189], [10.262, 9.12, 9.297], [7.151, 1.418, 3.333], [7.787, 4.175, 9.475], [6.102, 9.765, 2.103], [2.048, 6.509, 8.725], [2.258, 10.765, 4.225], [2.46, 8.623, 6.694], [3.537, 7.967, 2.235], [4.567, 1.207, 6.208], [3.578, 6.642, 4.664], [10.001, 2.127, 5.6], [7.043, 4.414, 4.12], [4.216, 3.902, 5.573], [0.024, 7.59, 6.667], [7.468, 9.576, 10.019], [4.906, 6.597, 7.91], [0.49, 8.451, 3.981], [7.417, 2.187, 6.217]]}}, "structure_relaxed_by_dft": {"cubic_cell_side_angstrom": 10.895, "positions_angstrom": {"In": [[5.735, 3.35, 2.379], [10.152, 7.719, 2.398], [0.755, 9.438, 7.707], [8.838, 0.69, 6.867], [7.518, 2.469, 10.675], [0.854, 7.451, 10.264], [6.47, 8.869, 6.236], [0.535, 4.599, 1.579], [1.653, 7.202, 5.258], [0.254, 5.69, 7.608], [6.031, 10.693, 8.921], [8.449, 3.598, 7.591], [9.47, 8.449, 5.362], [7.968, 5.548, 2.595], [2.926, 4.609, 4.043], [2.626, 4.544, 9.489], [8.604, 7.961, 8.82], [3.673, 8.037, 8.662], [0.463, 0.656, 4.954], [1.998, 9.284, 2.625], [4.001, 6.226, 1.006], [6.075, 5.567, 9.262], [8.31, 2.749, 4.355], [2.207, 0.157, 10.472], [8.15, 10.521, 2.707], [5.556, 2.852, 7.029], [4.846, 0.303, 1.356], [4.918, 5.776, 6.045], [10.35, 1.808, 1.63], [5.64, 0.72, 4.517], [3.382, 10.355, 6.151], [0.05, 4.089, 4.802], [0.235, 2.343, 9.54], [5.159, 7.945, 3.486], [6.69, 8.251, 0.571], [2.459, 2.699, 6.746]], "Mg": [[8.981, 5.233, 10.602], [9.379, 10.232, 10.742], [2.52, 1.546, 3.033], [4.429, 2.356, 9.931], [7.845, 5.915, 5.611]], "O": [[9.727, 5.976, 1.376], [0.145, 0.577, 10.723], [4.47, 1.702, 3.09], [4.976, 9.655, 4.81], [1.515, 5.166, 5.971], [1.727, 0.634, 7.017], [4.864, 9.488, 7.636], [4.562, 4.645, 10.391], [10.309, 10.224, 6.267], [6.223, 1.908, 8.904], [3.851, 3.301, 8.168], [8.987, 6.806, 4.043], [6.266, 6.8, 2.055], [1.294, 2.689, 2.049], [1.754, 2.656, 4.747], [7.456, 10.254, 7.442], [2.744, 0.062, 1.594], [2.352, 2.294, 10.114], [1.008, 3.73, 8.171], [5.602, 2.115, 0.658], [7.566, 6.739, 10.177], [6.648, 4.746, 7.066], [2.058, 9.208, 9.435], [7.912, 9.741, 4.69], [1.914, 5.671, 0.355], [8.534, 0.95, 0.82], [8.104, 7.557, 6.867], [10.143, 6.299, 9.343], [9.499, 4.849, 6.306], [1.09, 5.457, 3.42], [7.383, 4.07, 1.247], [6.245, 7.089, 5.087], [10.167, 0.381, 3.174], [9.312, 1.901, 8.525], [8.764, 8.965, 1.435], [4.813, 7.577, 10.472], [4.132, 4.654, 2.393], [10.185, 3.518, 0.122], [9.73, 3.629, 3.12], [0.731, 8.504, 1.133], [4.344, 0.178, 10.168], [10.248, 9.108, 9.286], [7.137, 1.425, 3.312], [7.781, 4.172, 9.453], [6.091, 9.741, 2.107], [2.052, 6.489, 8.709], [2.255, 10.744, 4.23], [2.452, 8.602, 6.684], [3.529, 7.96, 2.218], [4.53, 1.214, 6.192], [3.575, 6.639, 4.652], [9.977, 2.125, 5.598], [7.03, 4.411, 4.122], [4.219, 3.886, 5.545], [0.019, 7.577, 6.66], [7.462, 9.57, 10.012], [4.928, 6.613, 7.879], [0.488, 8.45, 3.98], [7.386, 2.152, 6.191]]}}, "run_times": ["melt and quench on the learned potential PET-MAD-S 1.6 (with VASP's single points, to correct its pressure), 6 runs (100 atoms): 3,429 to 8,575 s each on 16 vCPUs (AMD EPYC, Intel Xeon).", "r²SCAN+rVV10 relaxation in VASP, 6 runs (100 atoms): 562 to 2,569 s each on 16 vCPUs (AMD EPYC, Intel Xeon).", "r²SCAN response to a field in VASP, 4 runs (100 atoms): 2,502 to 6,013 s each on 16 vCPUs (AMD EPYC).", "r²SCAN+rVV10 force constants in VASP, 4 runs (100 atoms): 1,245 to 1,435 s each on 16 vCPUs (AMD EPYC, Intel Xeon).", "r²SCAN+rVV10 elastic constants in VASP, 6 runs (100 atoms): 1,219 to 2,636 s each on 16 vCPUs (AMD EPYC, Intel Xeon).", "HSE06 levels in VASP, 4 runs (100 atoms): 247 to 424 s each on 16 vCPUs (AMD EPYC).", "r²SCAN optical spectrum in VASP, 4 runs (100 atoms): 966 to 2,299 s each on 16 vCPUs (AMD EPYC, Intel Xeon)."]}